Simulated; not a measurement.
{"formula": "Ba4Ti3O10", "space_group": "Fmm2", "property": "electric field gradients and quadrupole couplings", "method": {"name": "r²SCAN", "program": "dft", "known_error": "In our tests on 74 crystals, 83 quadrupole couplings of various elements lay typically 10% from the measured ones, and within 25% four times in five, though small ones can be far off."}, "notes": ["The gradients are for atoms at rest. Vzz is the tensor's principal value of largest size. A coupling is the size of eQVzz/h, for the isotope's tabulated quadrupole moment Q (Stone, IAEA, INDC(NDS)-0833, 2021). A site's number counts its element's sites in the structure's order.", "The remaining notes are on the crystal's structure and ground state.", "The gap in r²SCAN is typically 20 to 30% too narrow, by our tests."], "caution": "Some of these results are doubtful; see the notes after them.", "values": {"sites": {"Ba1": {"Vzz_1e21_V_per_m2": 1.85, "asymmetry": 0.16, "isotope": "137Ba", "quadrupole_coupling_size_MHz": 10.6, "highest_NQR_line_MHz": 5.31}, "Ba2": {"Vzz_1e21_V_per_m2": -2.49, "asymmetry": 0.21, "isotope": "137Ba", "quadrupole_coupling_size_MHz": 14.2, "highest_NQR_line_MHz": 7.14}, "Ti1": {"Vzz_1e21_V_per_m2": 1.42, "asymmetry": 0.91, "Vzz_axis": "along c", "isotope": "49Ti", "quadrupole_coupling_size_MHz": 8.51, "highest_NQR_line_MHz": 1.66}, "Ti2": {"Vzz_1e21_V_per_m2": -2.71, "asymmetry": 0.38, "Vzz_axis": "along b (towards a neighbouring O)", "isotope": "49Ti", "quadrupole_coupling_size_MHz": 16.2, "highest_NQR_line_MHz": 3.42}, "O1": {"Vzz_1e21_V_per_m2": 2.76, "asymmetry": 0.05, "isotope": "17O", "quadrupole_coupling_size_MHz": 1.71, "highest_NQR_line_MHz": 0.512}, "O2": {"Vzz_1e21_V_per_m2": 0.76, "asymmetry": 0.23, "isotope": "17O", "quadrupole_coupling_size_MHz": 0.47, "highest_NQR_line_MHz": 0.14}, "O3": {"Vzz_1e21_V_per_m2": 2.31, "asymmetry": 0.22, "isotope": "17O", "quadrupole_coupling_size_MHz": 1.43, "highest_NQR_line_MHz": 0.425}, "O4": {"Vzz_1e21_V_per_m2": 2.29, "asymmetry": 0.49, "isotope": "17O", "quadrupole_coupling_size_MHz": 1.41, "highest_NQR_line_MHz": 0.406}}}, "structure": {"cell": {"a": 5.702, "b": 29.161, "c": 5.723}, "sites": [["Ba", "8c", 0, 0.0677, 0], ["Ba", "8c", 0, 0.2015, 0.0015], ["Ti", "4a", 0, 0, 0.4856], ["Ti", "8c", 0, 0.1374, 0.4878], ["O", "8c", 0, 0.068, 0.5159], ["O", "8c", 0, 0.2036, 0.5151], ["O", "8d", 0.244, 0, 0.2691], ["O", "16e", 0.2446, 0.1369, 0.2669]], "relaxed_in": "r²SCAN", "starting_structure": "a calculated one from the Materials Project"}, "ground_state": {"method": "r²SCAN", "program": "dft", "energy_above_hull_meV_per_atom": 3, "magnetic_order": "none"}, "notes_on_the_results": {"notes": ["Where the asymmetry is near 1, Vzz's sign and axis say little."]}, "run_times": {"this_property": ["r²SCAN single point with electric field gradients (17 atoms, 160 k-points): 51 s on 4 vCPUs (Intel Xeon)."]}}